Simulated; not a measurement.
{"formula": "AgMgNiCl6", "space_group": "C2/c", "property": "band gap", "method": {"name": "HSE06, without phonons or spin–orbit coupling", "program": "dft", "known_error": "In our tests on 44 magnetic insulators of 3d metals, HSE06 missed the measured gap, mostly an edge of absorption, by 0.7 eV on average, and was usually too wide."}, "notes": ["The least direct gap is taken within one spin.", "HSE06's band edges were sought on its k-mesh, at points where the ground state's bands lie at or near their edges, and where its own levels pointed to a narrower gap. So a place that symmetry doesn't fix is usually taken from those bands, and is only rough.", "HSE06 can hold up moments and open a false gap in a compound that is really a metal, as many with one d electron or a mixed valence are.", "Coordinates of k are in the reciprocal axes of the conventional cell.", "The remaining notes are on the crystal's structure and ground state.", "r²SCAN+U can choose the wrong magnetic order, or give one to a crystal that really has none."], "caution": "The crystal's structure or ground state is in some doubt; see the notes after the results.", "values": {"band_gap_eV": 0.56, "gap_type": "indirect", "valence_top_at": "near k = (0.39, 0, −0.33)", "conduction_bottom_at": "near k = (0.38, 0, 0.26)", "least_direct_gap_eV": 0.64, "least_direct_gap_at": "near k = (0.33, 0, 0.47)", "sizes_of_the_largest_moments_within_atomic_spheres_μB": {"Ni": 1.64, "Ag": 0.39}}, "structure": {"cell": {"a": 6.14, "b": 10.954, "c": 11.529, "beta": 92.05}, "sites": [["Ag", "4a", 0, 0, 0], ["Mg", "4e", 0, 0.3145, 0.25], ["Ni", "4e", 0, 0.6509, 0.25], ["Cl", "8f", 0.1577, 0.4912, 0.3692], ["Cl", "8f", 0.1774, 0.198, 0.8638], ["Cl", "8f", 0.1883, 0.1539, 0.3739]], "relaxed_in": "r²SCAN+U (U = 2.4 eV on Ni)", "starting_structure": "a calculated one from the Alexandria database"}, "ground_state": {"method": "r²SCAN+U", "program": "dft", "energy_above_hull_meV_per_atom": 59, "band_gap_eV": 0.0, "magnetic_order": "ferrimagnetic"}, "notes_on_the_results": {"notes": ["At their nearest, the two edges' k-points lie 0.23 Å⁻¹ apart.", "Both edges belong to the majority spin.", "The structure was relaxed as a metal's, since r²SCAN+U leaves it no gap.", "The remaining notes are on the crystal's structure and ground state.", "The crystal's relaxation began in space group P-31c with 18 atoms in the primitive cell, and didn't keep that symmetry.", "The crystal comes out as a metal with its U, which suits insulators: a U favours moments, and an order of charges or orbitals that would open a gap can be missed."]}, "run_times": {"this_property": ["HSE06 single point with band energies, 3 runs (18 atoms, 48 k-points, spin-polarised): from 84 s to 97 s (both of those: bands at 10 k-points) on 32 vCPUs (Intel Xeon), summing to 4.4 min.", "PBEsol+U single point, 2 runs (18 atoms, 12 k-points, spin-polarised): 11 to 13 s each on 4 vCPUs (Intel Xeon).", "PBEsol+U search for the lowest filling of the orbitals (18 atoms, 12 k-points, spin-polarised, light settings): 16 s on 4 vCPUs (Intel Xeon).", "Together these used 2.4 vCPU-hours."]}}